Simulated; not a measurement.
{"formula": "K2SrMgBr6", "space_group": "P2_1/c", "property": "band gap", "method": {"name": "HSE06, without phonons or spin–orbit coupling, but for the values that name the coupling", "program": "dft"}, "notes": ["The change that spin–orbit coupling makes to the gap is from HSE06 made self-consistent with it."], "values": {"band_gap_eV": 5.62, "gap_type": "direct", "valence_top_at": "Γ", "conduction_bottom_at": "Γ", "least_direct_gap_eV": 5.62, "band_gap_with_spin_orbit_eV": 5.45, "least_direct_gap_with_spin_orbit_eV": 5.45}, "structure": {"cell": {"a": 7.416, "b": 7.926, "c": 13.057, "beta": 124.04}, "sites": [["K", "4e", 0.2841, 0.084, 0.7535], ["Sr", "2a", 0, 0, 0], ["Mg", "2d", 0.5, 0, 0.5], ["Br", "4e", 0.1567, 0.0274, 0.2667], ["Br", "4e", 0.2556, 0.6784, 0.0535], ["Br", "4e", 0.385, 0.2088, 0.056]], "relaxed_in": "r²SCAN+rVV10", "starting_structure": "a calculated one from the Alexandria database"}, "ground_state": {"method": "r²SCAN+rVV10", "program": "dft", "energy_above_hull_meV_per_atom": 29, "band_gap_eV": 5.11, "magnetic_order": "none"}, "notes_on_the_results": {"on_the_method": {"known_error": "In our tests on ten ionic halides to which it gave 4 to 6 eV, HSE06 was 1.1 to 2.6 eV narrower than the measured band gap."}}, "run_times": {"this_property": ["HSE06 single point with band energies (20 atoms, 8 k-points, bands at 6 k-points): 39 s on 16 vCPUs (Intel Xeon).", "r²SCAN+SOC single point with band energies (20 atoms, 12 k-points, with a search for the band edges over many further k-points): 11 s on 16 vCPUs (AMD EPYC).", "HSE06+SOC single point (20 atoms, 8 k-points): 2.5 min on 16 vCPUs (Intel Xeon).", "r²SCAN single point (20 atoms, 18 k-points): 16 s on 4 vCPUs (Intel Xeon).", "r²SCAN single point (20 atoms, 72 k-points): 14 s on 16 vCPUs (Intel Xeon).", "r²SCAN single point with band energies, 2 runs (20 atoms, 18 k-points): 29 s (bands at 31 k-points) and 33 s (bands at 68 k-points) on 16 vCPUs (Intel Xeon).", "Together these used 75 vCPU-minutes."]}}